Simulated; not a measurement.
{"formula": "Cu2ZnSnS4", "space_group": "I-4", "property": "relaxed structure and ground state", "method": {"name": "PBE", "program": "dft", "in_general": "The crystal is relaxed with density functional theory in a plane-wave PAW code, using PBE, a GGA functional, with spin. DFT starts from a learned potential's guess (PET-MAD or PET-OMat) where that lies near the starting structure, and from the starting structure too where the guess goes far. A few collinear magnetic orders are tried wherever a moment survives, and the relaxation keeps the starting symmetry unless such an order lowers it. All this is at 0 K, for perfectly ordered crystals, without zero-point energy, spin–orbit coupling, a Hubbard U or long-range dispersion forces."}, "values": {"volume_Å3_per_atom": 20.43, "density_g_per_cm3": 4.46, "formation_energy_eV_per_atom": -0.465, "band_gap_eV": 0.0, "magnetic_order": "none"}, "structure": {"cell": {"a": 5.467, "c": 10.938}, "sites": [["Cu", "2a", 0, 0, 0], ["Cu", "2c", 0, 0.5, 0.25], ["Zn", "2b", 0, 0, 0.5], ["Sn", "2d", 0, 0.5, 0.75], ["S", "8g", 0.2417, 0.2662, 0.3794]], "relaxed_in": "PBE", "starting_structure": "a measured one from the Crystallography Open Database", "before_relaxation": {"space_group": "I-4", "cell": {"a": 5.434, "c": 10.85}, "sites": [["Cu", "2a", 0, 0, 0], ["Cu", "2c", 0, 0.5, 0.25], ["Zn", "2b", 0, 0, 0.5], ["Sn", "2d", 0, 0.5, 0.75], ["S", "8g", 0.2434, 0.2562, 0.3782]]}}, "measured": ["Measured at 293 K: a = 5.434 Å and c = 10.850 Å (Choubrac et al., Inorganic Chemistry, 2012; COD 4328658). The relaxed volume is 2.0% larger. In the measured cell, the relaxed fractional coordinates put every atom within 0.06 Å of its measured place."], "notes_on_the_results": {"notes": ["Relaxed Cu₂ZnSnS₄: space group I-4, 8 atoms in the primitive cell, 20.43 Å³ per atom, 4.46 g/cm³", "Neighbours: Cu1 has 4 S at 2.32 Å [CuS₄ tetrahedron]. Cu2 has 4 S at 2.32 Å [CuS₄ tetrahedron, angles 105 to 112°]. Zn has 4 S at 2.37 Å [ZnS₄ tetrahedron]. Sn has 4 S at 2.47 Å [SnS₄ tetrahedron]. S has 2 Cu at 2.32 Å, 1 Zn at 2.37 Å and 1 Sn at 2.47 Å. The shortest Cu–Zn distance is 3.87 Å, Cu–Sn 3.87 Å, Cu–Cu 3.87 Å and Zn–Sn 3.87 Å.", "Formation energy: −0.465 eV per atom, from fcc Cu (space group Fm-3m), hcp Zn (space group P6_3/mmc), grey Sn (space group Fd-3m) and orthorhombic S₈ (space group Fddd).", "Magnetism: no moments. No lower state came from starting with parallel spins.", "Band gap (PBE): none, or under 0.05 eV, as the valence and conduction bands touch or nearly do. The density of states at the Fermi level, averaged over about 0.1 eV, is under 0.02 per eV per atom."]}, "run_times": {"this_calculation": ["PBE single point, 5 runs (8 atoms): from 8 s (200 k-points, light settings) to 19 s (600 k-points) on 4 vCPUs (AMD EPYC), summing to 58 s.", "PBE relaxation, 2 runs (8 atoms): 13 s (128 k-points, 5 steps) and 14 s (245 k-points, 2 steps) on 4 vCPUs (AMD EPYC).", "PBE single point with band energies, 2 runs (8 atoms, 245 k-points): 13 s (bands at 3 k-points) and 24 s (bands at 242 k-points) on 4 vCPUs (AMD EPYC).", "PBE single point with band energies (8 atoms, 245 k-points, bands at 658 k-points): 22 s on 16 vCPUs (AMD EPYC).", "Together these used 14 vCPU-minutes."]}}